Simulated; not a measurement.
{"formula": "BiSbSe3", "space_group": "Pnma", "property": "surface energy and band edges", "of": {"face": "(1 0 2)", "termination": "Se, with Bi at 0.98 Å beneath it as cut"}, "method": {"name": "r²SCAN+rVV10 on a slab, with HSE06 for the band edges that are marked so", "program": "dft", "known_error": "In our tests on ten faces, ionisation energies were on average 0.4 eV off in HSE06 and 0.8 in r²SCAN, and up to 1.1 and 1.7 too low (MgO), and seven faces' affinities 0.3 and 0.4 eV off on average, and up to 0.9 and 1.2; the surface energy is untested."}, "notes": ["The band edges are the crystal's own, and leave out the face's states in the gap.", "The cut breaks 5.8 Sb–Se (3.13 to 3.21 Å) and 1.9 Bi–Se (3.04 Å) bonds per nm², for the two new faces together.", "The slab is bare and stoichiometric. A learned potential (PET-OMat) chose its cut and starting positions, from which r²SCAN+rVV10 relaxed it, with its middle held. A reconstruction may have been missed.", "The remaining notes are on the crystal's structure and ground state.", "The ground state's band edges weren't searched for again with spin–orbit coupling, so its gap with that may be too wide. The ground state's two gaps alone don't show whether spin–orbit coupling has inverted the bands.", "Without spin–orbit coupling, the gap in r²SCAN+rVV10 of a compound of Pb, Bi or Po can be far wider than the real one, as it is in PbTe and Bi₂Te₃.", "With spin–orbit coupling a gap in r²SCAN+rVV10 is usually too narrow, unless the bands are inverted, so it needn't be nearer the real one than the gap without."], "caution": "Some of these results are doubtful; see the notes after them.", "values": {"surface_energy_J_per_m2": 0.26, "ionisation_energy_eV": 5.35, "electron_affinity_eV": 4.22, "ionisation_energy_hse06_eV": 5.5, "electron_affinity_hse06_eV": 4.11, "gap_at_face_eV": 0.96, "empty_surface_states_below_conduction_bottom_eV": 0.17, "tensile_surface_stress_averaged_over_directions_N_per_m": 0.2, "outer_atoms_move_out_from_slab_middle_A": {"Se": -0.05}}, "structure": {"cell": {"a": 10.868, "b": 4.076, "c": 13.413}, "sites": [["Bi", "4c", 0.163, 0.25, 0.0378], ["Sb", "4c", 0.0363, 0.25, 0.6367], ["Se", "4c", 0.1457, 0.25, 0.4605], ["Se", "4c", 0.3183, 0.25, 0.2102], ["Se", "4c", 0.4741, 0.25, 0.6293]], "relaxed_in": "r²SCAN+rVV10", "starting_structure": "a calculated one from the Alexandria database", "slab": {"atoms": 60, "thickness_A": 17.1, "surface_cell": {"a": 4.08, "b": 25.54, "gamma": 90.0}}}, "ground_state": {"method": "r²SCAN+rVV10", "program": "dft", "energy_above_hull_meV_per_atom": 13, "magnetic_order": "none"}, "notes_on_the_results": {"notes": ["The values leave out spin–orbit coupling, which takes the crystal's gap from 1.13 to 0.69 eV, and can move both band edges. If it inverts the bands, the real face may have states that cross the gap.", "The remaining notes are on the crystal's structure and ground state.", "Another structure of this formula, one from the Materials Project in space group Pnma too but with its atoms arranged differently, lies 8 meV per atom below the crystal."]}, "run_times": {"this_property": ["The learned potential PET-OMat, first guess at the structure, which DFT may not use (20 atoms): 11 s on 4 vCPUs (AMD EPYC).", "The learned potential PET-OMat, screening and relaxations of candidate slabs, 3 runs (at most 128 atoms): from 99 s (1 face) to 8.8 min (14 faces) on 16 vCPUs (AMD EPYC), summing to 14 min.", "r²SCAN+rVV10 relaxation in a fixed cell, 7 runs (cell with vacuum): from 20 s (20 atoms, 8 k-points, 6 steps) to 5.0 min (100 atoms, 6 k-points, 6 steps) on 16 vCPUs (AMD EPYC), summing to 13 min.", "r²SCAN+rVV10 single point, 4 runs (20 atoms): from 20 s (20 k-points) to 34 s (10 k-points, cell with vacuum) on 4 vCPUs (AMD EPYC), summing to 1.7 min.", "r²SCAN+rVV10 single point, 11 runs: from 11 s (20 atoms, 63 k-points) to 2.6 min (100 atoms, 7 k-points, cell with vacuum) on 16 vCPUs (AMD EPYC), summing to 11 min.", "r²SCAN+rVV10 single point with band energies, 3 runs (cell with vacuum): from 75 s (40 atoms, 10 k-points, bands at 21 k-points) to 8.3 min (100 atoms, 7 k-points, bands at 15 k-points) on 16 vCPUs (AMD EPYC), summing to 12 min.", "r²SCAN+rVV10 single point with band energies, 2 runs (20 atoms, bands at 1 k-point): 17 s (12 k-points) and 25 s (32 k-points) on 4 vCPUs (AMD EPYC).", "HSE06 single point with band energies (20 atoms, 32 k-points, bands at 5 k-points): 67 s on 32 vCPUs (AMD EPYC).", "HSE06 single point, 3 runs (cell with vacuum): from 40 s (20 atoms, 6 k-points) to 11 min (60 atoms, 4 k-points) on 16 vCPUs (AMD EPYC), summing to 15 min.", "Together these used 18 vCPU-hours.", "These runs were for 4 cuts of its faces together."]}}